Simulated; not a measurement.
{"step": "Ir(CH2CHCH2)3* + O* → Ir(CH2CHCH2)2* + CH2CH(CH2)O*", "face": "Ir(100)", "about": "Part of a network of reactions for the thermal atomic layer deposition of Ir on itself. The slab was cut from the crystal at rev-vdW-DF2's lattice (a = 3.859 Å), and is 7.7 Å thick, with its lowest 60% of atoms held. In rev-vdW-DF2 its surface energy is 22% above that of the lowest face that was tried, (111). In rev-vdW-DF2's tests of this slab with Cl, CO and an adatom, a finer k-mesh than the energies' moved an energy of adsorption by up to 0.009 eV (0.5%), a wider cell (where the site was the same) by 0.02 eV (0.9%), and more held layers by 0.06 eV (3.3%), where the percentages are of those energies' mean size. This face is as it was cut. A real clean Ir(100) takes on a denser, nearly hexagonal top layer, which many adsorbates undo, and which wasn't calculated.", "method": "Plane-wave PAW DFT in our DFT code. rev-vdW-DF2 made the structures and vibrations, from starts that learned potentials proposed, and r²SCAN+rVV10, optB88-vdW and RPBE are single points on those structures. optB88-vdW is close kin to rev-vdW-DF2, so their agreement shows little, and RPBE has no dispersion, so it binds large fragments too weakly. A star marks what is adsorbed. Each fragment is alone in its cell on a clean face, where a film that grows is crowded and rough. Energies are electronic, with no zero-point energy unless they say so. The slab is Ir125, with its lowest 75 atoms held, in a cell of 1.86 nm² by 27.5 Å, with a dipole correction. Its k-mesh is 2×2 shifted for structures and 3×3 shifted for energies, which are extrapolated from a Gaussian smearing of 0.2 eV. Each energy had a search for lower electronic states. rev-vdW-DF2's also tested for a magnet, and the other methods have spin only where it found one. Wavenumbers are with the slab held still, so by the reduced mass the stretch of a bond to one of its atoms is too low, by up to about half where that atom is much the lighter. Reactants and products are each at their lowest found, and apart, from runs that aren't among those timed here. For a metal complex that any cycle doses, a whole silane, H2, O2, O3 and N2O, that is only among the forms in which it lands from the gas. Atoms count as bonded within 1.22 times the sum of their covalent radii plus 0.1 Å, and hollows of different stacking aren't told apart.", "search": "The learned potential PET-MAD began 64 scans, and refined the lowest. Another learned potential climbed from 32 copies of the lowest tops. DFT tried 4 of the lowest paths, and a lower one may exist. Moves between sites and conformers are taken to be faster than the step. One calculator jumped between all these structures, which is the likely cause of any warning on its trajectory's energy.", "known_errors": ["Against 15 barriers of small molecules on Ru, Rh, Ir and NiAl, derived from measurements (three are those of functionals that match molecular beams, one of them RPBE), the mean absolute error was 0.41 eV (46% of the mean size) in rev-vdW-DF2, 0.50 (55%) in r²SCAN+rVV10, 0.35 (39%) in optB88-vdW and 0.16 (18%) in RPBE. On average rev-vdW-DF2 put the 7 from the gas 0.56 eV (77%) too low, the 5 splittings on the surface 0.29 eV (31%) too low and the 3 recombinations 0.28 eV (22%) too high. In rev-vdW-DF2, 29 differences between them of over 0.2 eV (0.87 on average) were 58% off, and 86% had the right sign. So rev-vdW-DF2 missed our pass mark (0.2 eV and 25%, with differences under 50% off and 85% right in sign). RPBE met it. Trends between faces are barely tested. No measured case had a halogen, a precursor or a large ligand, or was on Mo or a silicide.", "In all 26 whole reactions that were checked against tabulated enthalpies (of metal halides, carbonyls and RuO₄), all four methods put the way from the gaseous precursor to the film too far uphill, by a mean 1.6 to 1.9 eV a molecule (47% to 57% of the mean size). Their spread doesn't show this error, and how it's shared among the steps is unknown.", "A random 162 steps were searched again on PET-MAD alone, about three times as hard and from another seed. In rev-vdW-DF2 its top was over 0.1 eV lower (about 14% of a typical barrier) in 24, and that much higher in 11. Only 10 of the lower ones were converged saddles that lead to the products, and those were at most 0.5 eV lower.", "As a test of the program alone, VASP made r²SCAN+rVV10 single points on the same structures for 1099 steps of smaller fragments without spin. Its barriers differed from our DFT code's by a mean 0.004 eV (0.6% of their mean size), and by at most 0.03."], "outcome": "On the lowest proposed path DFT couldn't converge this step's saddle, so the barrier is only an estimate, which may be too high or too low. The top is no stationary point: DFT relaxed it with its reacting coordinates held where PET-MAD's path was highest, and with springs on any other bond within the adsorbate that was about to part. ", "reaction_energy_eV": {"rev-vdW-DF2": -3.92, "r²SCAN+rVV10": -4.25, "optB88-vdW": -3.81, "RPBE": -2.88, "range": "1.37 eV, 37% of their mean size (0.44 eV without RPBE)", "signs": "agree"}, "in_rev-vdW-DF2": {"apart": {"Ir(CH2CHCH2)3*": "C to 1 Ir (×3)", "O*": "O to 2 Ir", "Ir(CH2CHCH2)2*": "Ir to 4 Ir; C to 1 Ir (×4)", "CH2CH(CH2)O*": "C to 1 Ir (×2); O to 2 Ir"}, "at_the_top": {"bonds_to_the_slab_Å": {"C2–Ir(s)": [2.18], "C5–Ir(s)": [2.16], "C7–Ir(s)": [2.17], "O26–Ir(s)": [1.93, 1.95]}, "own_bonds_Å": {"C2–C5": 1.5, "Ir1–C7": 2.48, "C5–C7": 1.49, "Ir1–C10": 2.16, "Ir1–C13": 2.12, "C10–C13": 1.42, "Ir1–C15": 2.12, "C13–C15": 1.43, "Ir1–C18": 2.21, "Ir1–C21": 2.15, "C18–C21": 1.41, "Ir1–C23": 2.1, "C21–C23": 1.44}, "bader_charge_e": -0.43, "bader_charges_e": {"Ir1": 0.56, "C2": -0.12, "C5": -0.09, "C7": -0.26, "C10": -0.16, "C13": -0.06, "C15": -0.07, "C18": -0.08, "C21": -0.07, "C23": -0.07, "O26": -0.81}, "work_function_eV": {"clean": 5.81, "with_it": 4.0}, "d_band_centre_of_the_bonded_atoms_when_clean_eV": -2.03, "largest_move_of_a_slab_atom_Å": 0.14, "wavenumbers_cm-1": "7i 29 35 54 67 96 120 135 152 156 167 210 226 343 352 358 386 396 410 425 428 448 459 522 549 553 586 676 737 755 794 796 799 820 831 878 899 904 924 945 947 959 976 982 996 998 1011 1031 1048 1132 1155 1172 1203 1215 1250 1308 1370 1370 1382 1446 1449 1460 1468 2812 2930 2972 2997 2999 3005 3007 3013 3022 3067 3078 3090 3092 3102 3107", "structure_Å": "Ir1 0.00 0.00 4.45; C2 -2.22 -2.38 2.09; H3 -2.90 -1.67 2.58; H4 -2.32 -3.39 2.51; C5 -0.79 -1.93 2.04; H6 -0.06 -2.55 2.59; C7 -0.58 -0.45 2.08; H8 -1.47 0.15 2.32; H9 0.43 -0.06 2.32; C10 -2.03 0.69 4.71; H11 -2.86 0.03 4.43; H12 -2.04 1.67 4.23; C13 -1.38 0.52 5.97; H14 -1.67 -0.28 6.65; C15 -0.16 1.24 6.16; H16 0.44 1.02 7.04; H17 -0.07 2.27 5.80; C18 2.17 0.38 4.21; H19 2.49 0.75 3.23; H20 2.43 1.00 5.07; C21 1.90 -1.00 4.36; H22 2.02 -1.69 3.52; C23 1.17 -1.35 5.56; H24 0.74 -2.35 5.63; H25 1.48 -0.92 6.52; O26 2.22 -1.19 1.39; Ir(s) -3.04 -2.52 0.08; Ir(s) -0.37 -2.52 0.00; Ir(s) -0.37 0.21 0.02; Ir(s) 2.40 -2.62 0.11; Ir(s) 2.40 0.27 0.11"}}, "notes": ["Ir(CH2CHCH2)3* is taken as it lands from the gas, with no full bond from its Ir to the slab. A form with one may be much lower, and may be the one in which it lands on another face.", "Whatever has over nine atoms other than H is in a wider cell than the rest. Each energy is taken against its own cell's clean slab."], "run_times": ["a search for a fragment's poses with the learned potential PET-MAD (150 atoms): 2,155 s on 16 vCPUs (Intel Xeon).", "a search for a step's saddles with the learned potential PET-MAD (151 atoms): 7,976 s on 16 vCPUs (AMD EPYC).", "rev-vdW-DF2 search for a saddle and its ends in our DFT code, with the learned potential PET-MAD choosing the steps (151 atoms): 6,705 s on 16 vCPUs (AMD EPYC).", "rev-vdW-DF2 relaxation of a slab in our DFT code (125 atoms): 186 s on 16 vCPUs (Intel Xeon).", "a run of our DFT code that needed more memory, 2 runs (125 to 151 atoms): 365 to 428 s each on 16 vCPUs (Intel Xeon).", "rev-vdW-DF2 single point on a slab in our DFT code, with a search for lower electronic states, 2 runs (125 to 151 atoms): 500 to 1,316 s each on 32 vCPUs (AMD EPYC, Intel Xeon).", "r²SCAN+rVV10 single point on a slab in our DFT code, with a search for lower electronic states, 2 runs (125 to 151 atoms): 484 to 524 s each on 16 vCPUs (AMD EPYC).", "optB88-vdW single point on a slab in our DFT code, with a search for lower electronic states, 2 runs (125 to 151 atoms): 178 to 686 s each on 16 vCPUs (AMD EPYC, Intel Xeon).", "RPBE single point on a slab in our DFT code, with a search for lower electronic states, 2 runs (125 to 151 atoms): 165 to 246 s each on 16 vCPUs (AMD EPYC, Intel Xeon).", "rev-vdW-DF2 single point on a slab in our DFT code, with a search for lower electronic states (125 atoms): 92 s on 16 vCPUs (AMD EPYC).", "searches for saddles and their ends with a learned potential, and not DFT (151 atoms): 26 s on one shared H100.", "rev-vdW-DF2 force constants of an adsorbate by finite differences in our DFT code, 5 runs (151 atoms): 1,271 to 2,136 s each on 16 vCPUs (AMD EPYC, Intel Xeon)."]}